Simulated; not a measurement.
{"formula": "V2Ni13", "space_group": "P-1", "property": "magnetic ground state among collinear orders", "method": {"name": "r²SCAN", "program": "dft", "known_error": "On metals of V to Ni other than oxides and halides in our tests, it told rightly whether a magnet has a net moment or is an antiferromagnet in 82 of 96, made strong magnets' net moments 14% too large on average, and gave moments to 13 of 22 that have no magnetic order. Its competing phases and elements may have used any of our builds. Put on one zero, their energies agreed within 0.13 meV per atom in nine of ten, but about one magnetic run in fifty ended in another state."}, "notes": ["The moments are spins alone, and a site's is that within a sphere whose radius is about 0.4 of its atom's shortest bond.", "A label such as Ni1 counts that element's sites, in the structure's order.", "Moments that are too large can reverse the polarisation's sign, as they do in iron.", "In our tests r²SCAN made most magnetic metals' net moments too large, a few by over half. A weak moment can be several times too large, and even a large one may not be real."], "caution": "Some of these results are doubtful; see the notes after them.", "values": {"magnetic_order": "ferromagnetic", "kind_of_order_is_decided_in_this_method": true, "net_moment_μB_per_formula_unit": 4.71, "magnetisation_T": 0.34, "site_moments_μB": {"V": -0.19, "Ni1": 0.52, "Ni2": 0.61, "Ni3": 0.33, "Ni4": 0.26, "Ni5": 0.2, "Ni6": 0.59, "Ni7": 0.57}, "spin_polarisation_at_fermi_level_percent": -47, "list_of_orders": [{"order": "parallel spins", "energy_meV_per_magnetic_atom": 0}, {"order": "no moments", "energy_meV_per_magnetic_atom": 18.1}]}, "structure": {"cell": {"a": 4.293, "b": 6.047, "c": 6.53, "alpha": 72.31, "beta": 83.32, "gamma": 89.53}, "sites": [["V", "2i", 0.1997, 0.4052, 0.8011], ["Ni", "1a", 0, 0, 0], ["Ni", "2i", 0.067, 0.1331, 0.6046], ["Ni", "2i", 0.1319, 0.2673, 0.2029], ["Ni", "2i", 0.2675, 0.5338, 0.3982], ["Ni", "2i", 0.3327, 0.67, 0.9949], ["Ni", "2i", 0.3978, 0.7996, 0.5978], ["Ni", "2i", 0.4706, 0.9319, 0.2012]], "relaxed_in": "r²SCAN", "starting_structure": "a calculated one from the Alexandria database"}, "ground_state": {"method": "r²SCAN", "program": "dft", "energy_above_hull_meV_per_atom": 26}, "notes_on_the_results": {"notes": ["By their coarse meshes of k-points, the list's energies can be several meV off.", "The polarisation is averaged over about 0.1 eV, and is negative since it favours the minority spin.", "This is the lowest state found from 13 collinear starts. The list's distances and energies, per magnetic atom, are from rougher runs with fewer k-points, on the structure relaxed from parallel spins. With the two compared states relaxed and with the full k-points, the best other state lies 17.0 meV per magnetic atom higher. The atoms that count as magnetic here are 69% of the Ni."]}}